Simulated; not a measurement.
{"material": "amorphous SiO₂/largely crystalline HfO₂ with an oxide layer of 50% Be and 50% P, at 3.6×10¹⁴ cations/cm²", "family": "thinner and thicker dipole layers between amorphous silica and largely crystalline hafnia", "design": {"dopant": "P", "codopant": "Be", "share": 50, "cations": 4}, "added_cations_1e14_per_cm2": {"Be": 1.81, "P": 1.81}, "method": "Learned potentials made this structure. NEP89 quenched the two films, and PET-MAD relaxed them, and then, with every mass set to 25 u, melted the middle of the stack at 5000 K, held it at 3200 K for 4.5 ps, cooled it to 1400 K in 9 ps and then to 100 K, and relaxed it. r²SCAN at 500 eV (PAW, Γ point, dipole correction) then relaxed it for up to 12 steps, towards 0.12 eV/Å. Atoms tagged 0 stayed where the potentials put them, and those tagged 2 moved as one body. The undoped stacks' and crystalline oxides' values were calculated beforehand in the DFT code, with the same PAW files. A threshold shift is the vacuum step of a blank, which is the same stack with a layer of HfO₂, less this stack's. In trials with P alone, at eight cations a cell, no chain of bonds joined the silica to the hafnia in 3 of 16 cells. The shift of such a cell is that of two separate faces with the oxide between them, and not of a bonded gate stack. The blank's layer has as many cations as this one. What HSE06 adds to the blank is taken from a blank with eight. No cell was tested for whether bonds still join the silica to the hafnia.", "check_against_measurements": "At this dose the method failed its check. With La, Al and Y, mean shifts from the blank were 0.165 V off, where predicting no shift gives 0.166, though the three came out in the measured order. From the stack with no layer, which wasn't the check's zero, they were 0.05 V off. The measured values were interpolated or scaled from other doses, and the other elements and quantities are unchecked at this one. No measured shift was compared for Be. No measured shift was compared for P.", "limits": "There is no silicon channel, gate metal or fixed charge, and the layer was put at the interface by hand. The potentials have no explicit long-range electrostatics. PET-MAD's energies favour large dipoles more than r²SCAN's do, so it probably exaggerates differences between layers. The slab's free faces can set its gap. The melt's height is fixed by an assumed volume for each oxide, which the added thickness mostly repeats.", "note": "This is one small glass. Its step scatters from glass to glass by 0.6 to 1.2 V, depending on the layer, so only the mean of many is a prediction. A state's shares are as the DFT code divides it among the atoms, and another division would give other shares.", "zero_of_the_shifts": "The blank only adds HfO₂ to HfO₂, which should shift nothing, yet its vacuum step lies 0.21 ± 0.05 V from that of the stack with no layer, for an unknown cause. So the zero of these shifts is unsure by about that much, and those from the blank were mostly more negative than the measured ones. This layer's mean shift is negative from the blank and positive from the stack with no layer, so the calculation doesn't show which way it moves a threshold.", "threshold_shift_of_all_cells_V": {"mean": -0.17, "standard_error": 0.089, "cells": 127, "mean_from_the_stack_with_no_layer": 0.041}, "r2SCAN": {"vacuum_step_hafnia_less_silica_eV": -0.748, "slab_gap_eV": 4.146, "highest_filled_state_shares": {"O": 0.96, "Si": 0.0, "Hf": 0.04, "Be": 0.0, "P": 0.0}, "lowest_empty_state_shares": {"O": 0.38, "Si": 0.0, "Hf": 0.62, "Be": 0.0, "P": 0.0}, "threshold_shift_V": 0.056, "largest_force_left_eV_per_angstrom": 0.064, "dopants": {"Be": {"effective_coordination_number": 2.87, "oxygen_bond_angstrom": 1.537, "share_of_its_oxygens_on_Si": 0.8, "share_of_its_oxygens_on_Hf": 0.2}, "P": {"effective_coordination_number": 3.96, "oxygen_bond_angstrom": 1.542, "share_of_its_oxygens_on_Si": 0.12, "share_of_its_oxygens_on_Hf": 0.88}}, "Si_O_Si_bridges": 42, "oxygens_on_one_Si": 12, "O_O_bonds": 0}, "structure_from_the_learned_potentials": {"cell_angstrom": [10.5, 10.5, 28.0], "elements": "O Si O O Si O O O O O O O Si Si O O Si Si O O Si O O O O O O Si Si O Si Si O Si Si Si O Si O O O Si Si O O O O O Si Si O O Si Si O O O O O O Si O O O O Si O O O O Si O O O O Hf O O Hf O O O O O O O Hf O O O O O O Hf O O O O Hf O O O Hf Hf O O Hf Hf O O O O O O O O Hf O Hf O Hf Hf O Hf O Hf O Hf O Hf Hf O Hf O O Hf O Hf Hf O O Hf O Hf O Be O O O O P O P O Be", "tags": "11101010001001110000010010011111101100010101111100010010000101001011001012222211221111222121212211221211112221111112122212222121211121212221121111111111111", "positions_angstrom": [[3.445, 5.759, 9.848], [9.504, 9.07, 14.404], [1.19, 10.224, 11.718], [10.174, 3.996, 5.326], [3.474, 9.027, 15.079], [6.128, 1.006, 5.804], [6.493, 1.386, 15.233], [4.032, 7.667, 8.428], [0.287, 7.834, 7.642], [8.171, 8.088, 7.992], [6.534, 0.055, 11.842], [9.475, 1.37, 5.718], [5.433, 10.312, 6.699], [3.637, 4.201, 9.627], [9.845, 8.914, 10.065], [9.166, 0.493, 11.849], [9.619, 8.668, 8.392], [2.504, 10.096, 6.96], [2.319, 4.42, 5.705], [2.261, 8.677, 6.158], [0.765, 8.012, 6.098], [6.721, 6.914, 10.016], [1.303, 0.606, 6.587], [10.314, 9.224, 5.487], [6.806, 7.48, 12.54], [5.412, 8.695, 6.381], [7.575, 3.194, 5.628], [3.006, 6.583, 11.116], [5.043, 0.198, 11.141], [5.373, 1.383, 10.078], [6.086, 6.531, 11.463], [7.759, 1.039, 11.315], [10.406, 4.379, 9.922], [4.936, 7.294, 7.124], [5.953, 3.539, 11.583], [1.083, 4.345, 11.05], [6.409, 2.52, 7.931], [6.594, 1.3, 8.992], [6.242, 6.45, 7.571], [2.364, 3.508, 10.441], [8.523, 5.543, 8.55], [10.203, 9.698, 11.523], [10.264, 0.127, 6.371], [7.981, 1.019, 9.696], [0.296, 3.653, 12.326], [10.423, 8.252, 15.481], [6.522, 5.03, 11.869], [3.826, 2.502, 16.748], [9.132, 2.937, 6.035], [0.816, 5.0, 5.959], [6.099, 10.469, 8.181], [2.479, 8.005, 10.557], [6.217, 2.586, 6.305], [9.75, 4.507, 8.424], [1.717, 5.74, 11.696], [9.269, 3.171, 7.639], [0.504, 5.069, 7.557], [4.152, 6.164, 6.247], [0.719, 6.55, 5.394], [4.598, 9.39, 10.324], [3.755, 4.588, 6.478], [5.097, 3.808, 10.181], [2.544, 9.824, 8.552], [3.454, 4.271, 8.041], [9.811, 8.758, 12.848], [7.463, 6.754, 8.563], [7.318, 2.584, 11.584], [3.815, 0.623, 12.106], [3.888, 0.28, 6.558], [4.923, 3.544, 5.979], [3.395, 8.76, 9.438], [9.679, 10.195, 7.834], [2.205, 4.787, 15.702], [2.743, 2.452, 20.654], [0.017, 2.443, 20.848], [4.147, 7.693, 21.144], [2.775, 0.695, 22.605], [8.027, 0.695, 22.605], [8.359, 1.862, 14.876], [9.328, 1.146, 19.009], [0.011, 5.94, 20.853], [8.021, 4.194, 22.619], [4.844, 5.771, 17.168], [6.363, 1.516, 18.127], [6.385, 5.592, 15.246], [2.8, 2.187, 13.896], [9.394, 4.19, 21.144], [2.771, 4.192, 22.614], [0.336, 0.688, 22.663], [1.071, 9.719, 17.982], [2.735, 5.938, 20.657], [3.821, 9.868, 16.554], [7.984, 5.938, 20.658], [10.166, 0.498, 17.396], [7.994, 2.454, 20.658], [0.018, 9.438, 20.845], [2.616, 9.884, 14.068], [8.703, 9.704, 17.227], [1.485, 2.443, 22.236], [8.024, 7.691, 22.609], [1.314, 1.906, 17.197], [5.583, 7.698, 22.674], [3.297, 5.835, 18.463], [1.159, 6.462, 15.623], [2.736, 7.632, 15.366], [1.672, 6.742, 17.661], [4.147, 4.194, 21.143], [6.736, 2.446, 22.241], [5.264, 9.442, 20.852], [9.306, 4.157, 19.019], [3.698, 0.727, 18.894], [0.199, 2.922, 14.72], [9.577, 7.433, 18.913], [1.656, 4.371, 18.608], [6.934, 4.31, 17.413], [0.333, 7.691, 22.669], [5.182, 1.079, 16.7], [5.587, 0.694, 22.666], [9.399, 7.689, 21.141], [5.58, 4.194, 22.672], [7.956, 2.662, 18.505], [4.153, 0.696, 21.14], [2.772, 7.691, 22.611], [6.731, 5.943, 22.244], [5.268, 2.447, 20.851], [2.725, 2.62, 18.582], [5.26, 5.946, 20.857], [2.897, 9.431, 18.464], [2.742, 9.441, 20.655], [0.05, 5.66, 18.56], [6.438, 7.449, 14.407], [8.873, 2.171, 16.708], [1.484, 9.438, 22.236], [8.07, 8.391, 14.914], [7.994, 9.441, 20.656], [2.122, 2.862, 15.509], [0.33, 4.19, 22.67], [9.404, 0.69, 21.138], [6.734, 9.443, 22.238], [3.858, 7.721, 18.996], [9.467, 0.18, 14.768], [1.48, 5.938, 22.24], [4.102, 4.047, 19.054], [8.865, 7.798, 17.076], [5.009, 8.713, 14.625], [3.881, 2.015, 12.894], [4.464, 6.739, 11.873], [9.893, 5.972, 16.715], [7.054, 6.892, 17.178], [4.984, 2.984, 12.687], [10.16, 3.984, 13.727], [10.496, 5.41, 14.098], [6.315, 5.556, 16.806], [8.664, 3.594, 13.753], [2.402, 10.398, 12.645]]}, "structure_after_r2SCAN": {"cell_angstrom": [10.5, 10.5, 28.0], "elements": "O Si O O Si O O O O O O O Si Si O O Si Si O O Si O O O O O O Si Si O Si Si O Si Si Si O Si O O O Si Si O O O O O Si Si O O Si Si O O O O O O Si O O O O Si O O O O Si O O O O Hf O O Hf O O O O O O O Hf O O O O O O Hf O O O O Hf O O O Hf Hf O O Hf Hf O O O O O O O O Hf O Hf O Hf Hf O Hf O Hf O Hf O Hf Hf O Hf O O Hf O Hf Hf O O Hf O Hf O Be O O O O P O P O Be", "tags": "11101010001001110000010010011111101100010101111100010010000101001011001012222211221111222121212211221211112221111112122212222121211121212221121111111111111", "positions_angstrom": [[3.53, 5.748, 9.865], [9.578, 9.044, 14.366], [1.24, 10.241, 11.705], [10.174, 3.996, 5.326], [3.552, 8.967, 15.065], [6.128, 1.006, 5.804], [6.554, 1.348, 15.226], [4.032, 7.667, 8.428], [0.287, 7.834, 7.642], [8.171, 8.088, 7.992], [6.58, 0.02, 11.805], [9.475, 1.37, 5.718], [5.433, 10.312, 6.699], [3.666, 4.188, 9.622], [9.877, 8.913, 10.054], [9.206, 0.491, 11.818], [9.619, 8.668, 8.392], [2.504, 10.096, 6.96], [2.319, 4.42, 5.705], [2.261, 8.677, 6.158], [0.765, 8.012, 6.098], [6.737, 6.928, 10.023], [1.303, 0.606, 6.587], [10.314, 9.224, 5.487], [6.855, 7.43, 12.578], [5.412, 8.695, 6.381], [7.575, 3.194, 5.628], [3.047, 6.577, 11.114], [5.08, 0.167, 11.133], [5.379, 1.363, 10.077], [6.113, 6.529, 11.476], [7.793, 1.026, 11.294], [10.413, 4.374, 9.918], [4.936, 7.294, 7.124], [5.966, 3.523, 11.578], [1.105, 4.337, 11.03], [6.409, 2.52, 7.931], [6.594, 1.3, 8.992], [6.242, 6.45, 7.571], [2.382, 3.505, 10.418], [8.523, 5.543, 8.55], [10.255, 9.703, 11.5], [10.264, 0.127, 6.371], [7.995, 1.041, 9.675], [0.349, 3.623, 12.308], [10.511, 8.227, 15.433], [6.537, 5.013, 11.836], [3.883, 2.463, 16.712], [9.132, 2.937, 6.035], [0.816, 5.0, 5.959], [6.099, 10.469, 8.181], [2.496, 7.986, 10.544], [6.217, 2.586, 6.305], [9.75, 4.507, 8.424], [1.752, 5.726, 11.669], [9.269, 3.171, 7.639], [0.504, 5.069, 7.557], [4.152, 6.164, 6.247], [0.719, 6.55, 5.394], [4.618, 9.37, 10.311], [3.755, 4.588, 6.478], [5.12, 3.767, 10.166], [2.544, 9.824, 8.552], [3.454, 4.271, 8.041], [9.876, 8.746, 12.808], [7.463, 6.754, 8.563], [7.326, 2.56, 11.594], [3.87, 0.597, 12.107], [3.888, 0.28, 6.558], [4.923, 3.544, 5.979], [3.4, 8.76, 9.435], [9.679, 10.195, 7.834], [2.283, 4.754, 15.639], [2.769, 2.411, 20.611], [0.044, 2.403, 20.806], [4.174, 7.652, 21.101], [2.802, 0.654, 22.562], [8.053, 0.654, 22.562], [8.413, 1.83, 14.84], [9.377, 1.1, 18.963], [0.037, 5.899, 20.81], [8.047, 4.153, 22.576], [4.893, 5.728, 17.136], [6.402, 1.492, 18.102], [6.316, 5.433, 15.128], [2.827, 2.073, 13.889], [9.42, 4.15, 21.101], [2.798, 4.151, 22.571], [0.363, 0.648, 22.62], [1.122, 9.689, 17.977], [2.761, 5.897, 20.614], [3.873, 9.824, 16.522], [8.011, 5.897, 20.616], [10.225, 0.464, 17.354], [8.02, 2.413, 20.615], [0.044, 9.397, 20.802], [2.694, 9.795, 14.03], [8.775, 9.658, 17.167], [1.511, 2.402, 22.193], [8.05, 7.65, 22.566], [1.365, 1.868, 17.15], [5.609, 7.657, 22.631], [3.335, 5.794, 18.426], [1.225, 6.42, 15.6], [2.814, 7.576, 15.364], [1.704, 6.694, 17.627], [4.174, 4.154, 21.1], [6.762, 2.405, 22.198], [5.29, 9.402, 20.809], [9.341, 4.113, 18.974], [3.75, 0.686, 18.856], [0.251, 2.896, 14.696], [9.58, 7.381, 18.861], [1.693, 4.323, 18.556], [6.997, 4.29, 17.344], [0.359, 7.651, 22.626], [5.23, 1.036, 16.682], [5.613, 0.654, 22.623], [9.425, 7.648, 21.098], [5.606, 4.153, 22.63], [8.012, 2.618, 18.465], [4.179, 0.655, 21.097], [2.798, 7.65, 22.568], [6.757, 5.902, 22.201], [5.295, 2.406, 20.808], [2.772, 2.582, 18.546], [5.287, 5.905, 20.815], [2.946, 9.392, 18.437], [2.768, 9.401, 20.613], [0.078, 5.615, 18.525], [6.516, 7.37, 14.455], [8.922, 2.129, 16.67], [1.51, 9.398, 22.193], [8.157, 8.353, 14.859], [8.02, 9.401, 20.614], [2.18, 2.828, 15.482], [0.356, 4.149, 22.627], [9.43, 0.65, 21.096], [6.76, 9.402, 22.195], [3.897, 7.677, 18.954], [9.53, 0.154, 14.727], [1.506, 5.897, 22.197], [4.137, 4.006, 19.012], [8.924, 7.756, 17.01], [5.091, 8.642, 14.63], [3.923, 1.978, 12.894], [4.492, 6.756, 11.886], [9.945, 5.935, 16.672], [7.08, 6.861, 16.902], [4.987, 2.99, 12.686], [10.208, 3.954, 13.705], [10.535, 5.382, 14.069], [6.33, 5.476, 16.685], [8.714, 3.567, 13.721], [2.452, 10.399, 12.649]]}, "run_times": ["melt and quench of 2 cells with the learned potential PET-MAD, 64 runs (155 atoms): 3,953 to 5,178 s each on 4 vCPUs (AMD EPYC).", "r²SCAN relaxation, 128 runs (155 atoms): 99 to 904 s each on 16 vCPUs (AMD EPYC, Intel Xeon).", "HSE06 single point, 3 runs (155 atoms): 358 to 512 s each on 16 vCPUs (AMD EPYC)."]}